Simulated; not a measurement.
{"formula": "Sr4As2O", "space_group": "P2_1/m", "property": "orbital make-up of the electronic states", "method": {"name": "r²SCAN+rVV10, with Löwdin's projections of the states", "program": "our DFT code", "known_error": "In our tests on 61 crystals, our DFT code and VASP agreed within 0.05 eV on a centre and 1 point on a share nine times in ten, but another choice of orbitals often changes a share by 10 to 60% of itself, and typically moves a centre by 0.1 eV, or by 0.3 for an early metal's d and 0.7 for a metal's p."}, "notes": ["Our DFT code projects the states on free atoms' orbitals, made orthogonal by Löwdin's method, and our own script averages over energy, so counts and shares are approximate.", "A shell's centre is the mean energy of the middle 80% of its filled states, over all its element's atoms, and its marks are the means around their 10% and 90% points. Its count includes its share of the bonds, so a formally empty shell has one too.", "What a shell has below the lowest energy that is counted, as in the 2s bands of N, O and F, is left out, so its count can be short.", "Energies are from the valence-band top, and states are counted down to −12 eV, or −17 for As 4s. A shell may have gaps between its marks, so its centre is a mean and needn't be a level. Weight in a distant band can pull a mark far out, and the centre too.", "The shares of the highest filled and the lowest empty state are means over any states that are degenerate with them. Those within 0.3 eV can differ, since a flatter band nearby can outweigh that state.", "The empty d shell of Sr is projected on for the shares, and not for the counts.", "The d shell of Sr is wide enough to take in part of the neighbours' states, so its weight in the filled states can be too high."], "caution": "Some of these results are doubtful; see the notes after them.", "values": {"filled_shells": {"As 4s": {"electrons_per_atom": 1.8, "centre_eV": -9.14, "lower_mark_eV": -9.3, "upper_mark_eV": -9.0}, "As 4p": {"electrons_per_atom": 4.9, "centre_eV": -1.04, "lower_mark_eV": -1.8, "upper_mark_eV": -0.5}, "O 2p": {"electrons_per_atom": 5.4, "centre_eV": -3.11, "lower_mark_eV": -3.2, "upper_mark_eV": -2.5}}, "shares_within_0.3_eV_of_the_valence_band_top_percent": {"As 4p": 79, "Sr 4d": 16, "O 2p": 2, "the rest": 3}, "shares_within_0.3_eV_of_the_conduction_band_bottom_percent": {"Sr 4d": 31, "As 4p": 11, "As 4s": 10, "O 2p": 2, "the rest": 47}, "shares_of_the_highest_filled_state_percent": {"As 4p": 80, "Sr 4d": 14, "O 2p": 3, "the rest": 3}, "shares_of_the_lowest_empty_state_percent": {"Sr 4d": 25, "As 4s": 14, "As 4p": 3, "O 2p": 1, "the rest": 56}}, "structure": {"cell": {"a": 6.98, "b": 6.943, "c": 8.995, "beta": 109.18}, "sites": [["Sr", "2e", 0.0534, 0.25, 0.3577], ["Sr", "2e", 0.0821, 0.25, 0.9264], ["Sr", "4f", 0.4889, 0.0072, 0.2549], ["As", "2e", 0.7042, 0.25, 0.0459], ["As", "2e", 0.7705, 0.25, 0.5693], ["O", "2e", 0.2563, 0.25, 0.1972]], "relaxed_in": "r²SCAN+rVV10", "starting_structure": "a calculated one from the Alexandria database"}, "ground_state": {"method": "r²SCAN+rVV10", "program": "our DFT code", "energy_above_hull_meV_per_atom": 124, "magnetic_order": "none"}, "notes_on_the_results": {"notes": ["The rest of the states lies in shells that aren't named, such as most elements' outer s, or in no orbital, as between the atoms. At the conduction-band bottom it is so large that the named shells are a poor description. Most metals' empty p shells aren't projected on, so their neighbours' counts and shares take in part of that weight.", "The remaining notes are on the crystal's structure and ground state.", "The crystal lies 124 meV per atom above another structure of this formula, one from the Materials Project in space group I4/mmm.", "At its size, the gap in r²SCAN+rVV10 is typically 20 to 40% too narrow, by our tests, and can be under half the real one."]}, "run_times": {"this_property": ["Our DFT code, r²SCAN+rVV10 single point with density of states, 2 runs (14 atoms, 100 k-points, 504-point k-mesh for the density of states): 48 to 61 s each on 16 vCPUs.", "Of these, the runs added for the analysis of the shells (methods run: r²SCAN+rVV10) used 16 vCPU-minutes.", "Of these, the runs added for the analysis of the band edges (methods run: r²SCAN+rVV10) used 13 vCPU-minutes.", "A calculation may also rest on runs that weren't added for it."]}}